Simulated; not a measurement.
{"formula": "ScCo3GeC", "space_group": "P6/mmm", "property": "optical response and colour of a metal", "method": {"name": "r²SCAN", "program": "dft", "known_error": "In our tests on 21 metals, its reflectance near 633 nm missed the measured one by 4 percentage points in the median, but by 19 to 28 in copper, TiN and AuAl₂, and in an earlier test by 38 in VN."}, "notes": ["The spectrum is that of independent particles, without local fields or spin–orbit coupling. The free electrons' damping isn't calculated, but taken as 0.1 eV. The transitions between bands are smeared by 0.1 eV, and their lifetimes, which would smooth peaks and dips, are left out.", "A reflectance is a flat surface's at normal incidence, and the colour is that of its mirror reflection in daylight. They and ε are means over polarisations. The film is free-standing and has that mean ε, and the sunlight is AM1.5G. The sphere is far smaller than the wavelength, and a value for a range is a mean over photon energy.", "The lowest plasmon is taken as the first energy at which ε₁ rises through zero with an ε₂ under 2, or under 5 if that zero is sharp. The strongest peak of energy loss can lie far higher. Over 8 eV ε₁ often grazes zero, so the plasmon can be many eV wide, and another zero could have counted. Its energy hasn't been tested against measurement.", "The remaining notes are on the crystal's structure and ground state.", "r²SCAN puts the magnetic metals Cr, Fe and Co too low in energy beside many of their compounds, so one that has been made can seem unstable, most of all where that element is among its competing phases."], "structure": {"cell": {"a": 4.995, "c": 6.374}, "sites": [["Sc", "1a", 0, 0, 0], ["Sc", "1b", 0, 0, 0.5], ["Co", "6i", 0.5, 0, 0.3001], ["Ge", "2c", "1/3", "2/3", 0], ["C", "2d", "1/3", "2/3", 0.5]], "relaxed_in": "r²SCAN", "starting_structure": "a calculated one, made by putting other elements into a structure from the Materials Project or the Crystallography Open Database and relaxing it with the learned potential PET-OMat"}, "values": {"unscreened_plasma_energy_of_free_electrons_eV": 2.75, "least_unscreened_plasma_energy_over_polarisations_eV": 2.11, "polarisation_of_plasmon_and_onset": "along c", "lowest_plasmon_eV": 18.98, "interband_onset_eV": null, "reflectance_percent": {"450 nm": 50, "550 nm": 48, "633 nm": 54, "650 nm": 54}, "permittivity_at_633_nm": {"ε1": 2.8, "ε2": 23}, "interband_ε2": {"0.5 eV": 35, "0.75 eV": 46, "1 eV": 33, "1.25 eV": 22, "1.5 eV": 28, "2 eV": 23, "3 eV": 13, "5 eV": 11}, "colour_CIELAB": {"L*": 76, "a*": 5, "b*": 0, "C*": 5}, "sunlight_absorbed_by_an_opaque_piece_percent": 46, "daylight_through_a_10_nm_film_percent": 25, "width_of_hyperbolic_range_eV": 0.0, "absorption_of_a_small_sphere_in_water_um2_per_um3": {"400 to 700 nm": 14, "700 to 1350 nm": 4.4}, "mean_interband_ε2_from_800_to_2500_nm": 33}, "ground_state": {"method": "r²SCAN", "program": "dft", "energy_above_hull_meV_per_atom": 51, "magnetic_order": "none"}, "notes_on_the_results": {"notes": ["The free electrons' plasma energy is 2.75 eV (2.1 across c and 3.7 along c). The plasmon is given for light polarised along c, where the crystal conducts best. That polarisation's ε₁ first rises through zero at 1.19 eV, but with an ε₂ of 21 that is too damped to count as a plasmon. The lowest zero that is sharp, or has little loss, is the plasmon at 18.98 eV.", "Up to 8 eV, the mean ε₂ of the transitions between bands has local peaks of 46 at 0.8 eV, 29 at 1.6 eV and 12 at 5.3 eV. For light polarised along c, the ε₂ of the transitions between bands is already over 1 at 0.3 eV, the lowest energy that is looked at, so no onset is given. A clear window, in which it stays under 1 just above the plasmon, is looked for only where the plasmon lies under 5 eV.", "At 633 nm, depending on the polarisation, it reflects 52% across c and 58% along c, a contrast of 6 points.", "Between 0.5 and 5 eV, a small sphere of it in water absorbs with its most prominent peak at 4.26 eV, where its cross-section for each volume is 44 μm² per μm³ and ε is −1.1 + 8.3i for the polarisation that absorbs most. The sphere's plasmon needs ε₁ near −3.5 and a small ε₂.", "From 0.31 eV to 1.18 eV, ε₁ is negative for one polarisation and positive for another, and that is the widest of several such stretches. But to count as hyperbolic it has to be larger in size than ε₂ in both, and no such range is 0.05 eV wide. Within that stretch it comes nearest at 0.44 eV, where ε is 26 + 22i across c and −37 + 89i along c."]}, "run_times": {"this_property": ["r²SCAN single point with independent-particle optics (12 atoms, 567 k-points, 167 bands, k·p interpolation between the k-points): 2.3 min on 4 vCPUs (AMD EPYC)."]}}